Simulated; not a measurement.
{"formula": "CaCoRuAs2", "space_group": "I-4m2", "property": "Mössbauer parameters", "of": {"nucleus": "99Ru"}, "method": {"name": "r²SCAN", "program": "dft", "known_error": "In our tests its isomer shifts missed 11 measured ones by 0.06 mm/s on average, of a range of 1.9."}, "notes": ["The parameters are for atoms at rest. Velocities are for the γ ray of 89.4 keV. The coupling is eQVzz, for the excited level's tabulated quadrupole moment Q of +231 mb (Stone, IAEA, INDC(NDS)-0833, 2021).", "The isomer shift is against Ru metal, from the density at the nucleus by a straight line that is fitted to the measured shifts of 11 sites. Four of those are complex ions, which we calculated in salts of our own choice. We haven't compared this nucleus's calculated couplings with measured ones.", "The remaining notes are on the crystal's structure and ground state.", "r²SCAN puts the magnetic metals Cr, Fe and Co too low in energy beside many of their compounds, so one that has been made can seem unstable, most of all where that element is among its competing phases."], "values": {"sites": {"Ru": {"isomer_shift_mm_per_s": -0.44, "quadrupole_coupling_mm_per_s": 0.13, "Vzz_1e21_V_per_m2": 1.69, "asymmetry": 0, "Vzz_axis": "along c"}}}, "structure": {"cell": {"a": 3.951, "c": 11.321}, "sites": [["Ca", "2a", 0, 0, 0], ["Co", "2c", 0, 0.5, 0.25], ["Ru", "2d", 0, 0.5, 0.75], ["As", "4e", 0, 0, 0.3646]], "relaxed_in": "r²SCAN", "starting_structure": "a calculated one, made by putting other elements into a structure from the Materials Project or the Crystallography Open Database and relaxing it with the learned potential PET-OMat"}, "ground_state": {"method": "r²SCAN", "program": "dft", "energy_above_hull_meV_per_atom": 52, "magnetic_order": "none"}, "notes_on_the_results": {"notes": ["By Löwdin's projections, Ru's d orbitals hold 7.54 electrons, and dxy + dx²−y² − (dxz + dyz)/2 − dz² is −0.15, with z along the axis of Vzz. These counts move charge from anions to cations, so they compare only between sites with like neighbours, and to about 0.03 electron. A positive imbalance makes Vzz more positive, but uneven p orbitals, which aren't counted, often outweigh it."]}, "run_times": {"this_property": ["r²SCAN single point with electric field gradients, 2 runs (5 atoms): 31 s (2,048 k-points) and 60 s (4,608 k-points) on 4 vCPUs (AMD EPYC).", "r²SCAN single point (5 atoms, 972 k-points): 28 s on 4 vCPUs (AMD EPYC).", "Together these used 7.9 vCPU-minutes."]}}